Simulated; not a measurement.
{"series": "Ions by the loss of O from NbO2X, in the gas", "what_changes": "the ligand X", "about": "These values are gathered from the members' own records, and the series may have further members that aren't given here. A pair of members is compared in the methods that have both. The methods disagree on it if two put it in opposite orders, each by more than any stated margin, and it's otherwise too close to tell if one is within that margin. Signs are counted likewise. A percentage is null where the mean size is within the margin. Agreement between methods doesn't show that they're right.", "quantities": [{"quantity": "the threshold at 0 K of dissociative attachment, with the electron on what is lost, in eV", "methods_and_checks": ["A threshold is the least energy that an electron has to bring for the parts at rest, with no barrier or resonance calculated, and a negative one means that the step gives out energy. Single points in PySCF, in a triple-zeta basis with diffuse functions (quadruple zeta for CCSD(T)), on ωB97X-D3(BJ) structures, with a shared spin–orbit shift and, unless the value is vertical, zero-point energy. A member may never have been made. Each ion has the lowest form that any start reached. Other isomers weren't searched for, and may lie lower. Thresholds of attachment aren't checked against measurements."], "members": [{"member": "e⁻ + NbO2F → NbOF + O⁻ (X = F)", "ωB97M-V": 5.21, "PBE0-D3(BJ)": 5.22, "r²SCAN-D4": 5.37, "B2GP-PLYP-D3(BJ)": 5.57, "CCSD(T)": 5.52}, {"member": "e⁻ + NbO2Cl → NbOCl + O⁻ (X = Cl)", "note": "ωB97M-V is 0.36 eV from CCSD(T) for this value, so the main value is unsure.", "ωB97M-V": 5.13, "PBE0-D3(BJ)": 5.15, "r²SCAN-D4": 5.34, "B2GP-PLYP-D3(BJ)": 5.54, "CCSD(T)": 5.49}, {"member": "e⁻ + NbO2Br → NbOBr + O⁻ (X = Br)", "note": "ωB97M-V is 0.37 eV from CCSD(T) for this value, so the main value is unsure.", "ωB97M-V": 5.1, "PBE0-D3(BJ)": 5.14, "r²SCAN-D4": 5.34, "B2GP-PLYP-D3(BJ)": 5.54, "CCSD(T)": 5.48}, {"member": "e⁻ + NbO2(OH) → NbO(OH) + O⁻ (X = OH, hydroxo)", "ωB97M-V": 5.22, "PBE0-D3(BJ)": 5.21, "r²SCAN-D4": 5.36, "B2GP-PLYP-D3(BJ)": 5.56, "CCSD(T)": 5.5}], "agreement": {"margin": 0.05, "all methods": {"on_each_member's_sign": {"agree": 4, "disagree": 0}, "on_each_pair's_order": {"agree": 0, "disagree": 0, "too_close_to_tell": 6}}, "PBE0-D3(BJ) against ωB97M-V": {"on_each_member's_sign": {"agree": 4, "disagree": 0}, "on_each_pair's_order": {"agree": 4, "disagree": 0, "too_close_to_tell": 2}, "mean_difference": 0.015, "mean_absolute_difference_as_percent_of_the_mean_size": 0.4, "mean_absolute_difference_in_changes_between_members_as_percent_of_their_mean_size": 36.4}, "r²SCAN-D4 against ωB97M-V": {"on_each_member's_sign": {"agree": 4, "disagree": 0}, "on_each_pair's_order": {"agree": 0, "disagree": 0, "too_close_to_tell": 6}, "mean_difference": 0.188, "mean_absolute_difference_as_percent_of_the_mean_size": 3.6, "mean_absolute_difference_in_changes_between_members_as_percent_of_their_mean_size": 79.5}, "B2GP-PLYP-D3(BJ) against ωB97M-V": {"on_each_member's_sign": {"agree": 4, "disagree": 0}, "on_each_pair's_order": {"agree": 0, "disagree": 0, "too_close_to_tell": 6}, "mean_difference": 0.388, "mean_absolute_difference_as_percent_of_the_mean_size": 7.5, "mean_absolute_difference_in_changes_between_members_as_percent_of_their_mean_size": 79.5}, "CCSD(T) against ωB97M-V": {"on_each_member's_sign": {"agree": 4, "disagree": 0}, "on_each_pair's_order": {"agree": 0, "disagree": 0, "too_close_to_tell": 6}, "mean_difference": 0.333, "mean_absolute_difference_as_percent_of_the_mean_size": 6.4, "mean_absolute_difference_in_changes_between_members_as_percent_of_their_mean_size": 79.5}}}, {"quantity": "the threshold at 0 K of dissociative ionisation, in eV", "methods_and_checks": ["A threshold is the least energy that an electron has to bring for the parts at rest, with no barrier or resonance calculated, and a negative one means that the step gives out energy. Single points in PySCF, in a triple-zeta basis with diffuse functions (quadruple zeta for CCSD(T)), on ωB97X-D3(BJ) structures, with a shared spin–orbit shift and, unless the value is vertical, zero-point energy. A member may never have been made. Each ion has the lowest form that any start reached. Other isomers weren't searched for, and may lie lower. The check that follows covers only the members that are marked as within it. On 16 measured thresholds of dissociative ionisation (of halomethanes, three hydrides and three carbonyls), ωB97M-V is off by a mean of 0.25 eV (2.1%), which passes the limit of 3% that was set beforehand, as do its trends."], "members": [{"member": "e⁻ + NbO2F → NbOF⁺ + O + 2 e⁻ (X = F)", "ωB97M-V": 14.6, "PBE0-D3(BJ)": 14.62, "r²SCAN-D4": 14.95, "B2GP-PLYP-D3(BJ)": 14.87, "CCSD(T)": 14.89}, {"member": "e⁻ + NbO2Cl → NbOCl⁺ + O + 2 e⁻ (X = Cl)", "ωB97M-V": 14.49, "PBE0-D3(BJ)": 14.44, "r²SCAN-D4": 14.72, "B2GP-PLYP-D3(BJ)": 14.7, "CCSD(T)": 14.71}, {"member": "e⁻ + NbO2Br → NbOBr⁺ + O + 2 e⁻ (X = Br)", "ωB97M-V": 14.42, "PBE0-D3(BJ)": 14.34, "r²SCAN-D4": 14.62, "B2GP-PLYP-D3(BJ)": 14.6, "CCSD(T)": 14.63}, {"member": "e⁻ + NbO2(OH) → NbO(OH)⁺ + O + 2 e⁻ (X = OH, hydroxo)", "ωB97M-V": 13.98, "PBE0-D3(BJ)": 13.93, "r²SCAN-D4": 14.17, "B2GP-PLYP-D3(BJ)": 14.14, "CCSD(T)": 14.15}], "agreement": {"margin": 0.05, "all methods": {"on_each_member's_sign": {"agree": 4, "disagree": 0}, "on_each_pair's_order": {"agree": 6, "disagree": 0}}, "PBE0-D3(BJ) against ωB97M-V": {"on_each_member's_sign": {"agree": 4, "disagree": 0}, "on_each_pair's_order": {"agree": 6, "disagree": 0}, "mean_difference": -0.04, "mean_absolute_difference_as_percent_of_the_mean_size": 0.3, "mean_absolute_difference_in_changes_between_members_as_percent_of_their_mean_size": 15.5}, "r²SCAN-D4 against ωB97M-V": {"on_each_member's_sign": {"agree": 4, "disagree": 0}, "on_each_pair's_order": {"agree": 6, "disagree": 0}, "mean_difference": 0.242, "mean_absolute_difference_as_percent_of_the_mean_size": 1.7, "mean_absolute_difference_in_changes_between_members_as_percent_of_their_mean_size": 26.4}, "B2GP-PLYP-D3(BJ) against ωB97M-V": {"on_each_member's_sign": {"agree": 4, "disagree": 0}, "on_each_pair's_order": {"agree": 6, "disagree": 0}, "mean_difference": 0.205, "mean_absolute_difference_as_percent_of_the_mean_size": 1.4, "mean_absolute_difference_in_changes_between_members_as_percent_of_their_mean_size": 18.7}, "CCSD(T) against ωB97M-V": {"on_each_member's_sign": {"agree": 4, "disagree": 0}, "on_each_pair's_order": {"agree": 6, "disagree": 0}, "mean_difference": 0.223, "mean_absolute_difference_as_percent_of_the_mean_size": 1.5, "mean_absolute_difference_in_changes_between_members_as_percent_of_their_mean_size": 19.2}}}, {"quantity": "the threshold at 0 K of dissociative attachment, with the electron on what remains, in eV", "methods_and_checks": ["A threshold is the least energy that an electron has to bring for the parts at rest, with no barrier or resonance calculated, and a negative one means that the step gives out energy. Single points in PySCF, in a triple-zeta basis with diffuse functions (quadruple zeta for CCSD(T)), on ωB97X-D3(BJ) structures, with a shared spin–orbit shift and, unless the value is vertical, zero-point energy. A member may never have been made. Each ion has the lowest form that any start reached. Other isomers weren't searched for, and may lie lower. Thresholds of attachment aren't checked against measurements."], "members": [{"member": "e⁻ + NbO2F → NbOF⁻ + O (X = F)", "note": "CCSD(T) is unsure, since its triples move it by 0.64 eV for this value. The doublet of NbOF⁻ lies too close to its quartet to be sure of its spin.", "ωB97M-V": 5.28, "PBE0-D3(BJ)": 5.14, "r²SCAN-D4": 5.47, "B2GP-PLYP-D3(BJ)": 5.61, "CCSD(T)": 5.45}, {"member": "e⁻ + NbO2Cl → NbOCl⁻ + O (X = Cl)", "note": "CCSD(T) is unsure, since its triples move it by 0.67 eV for this value.", "ωB97M-V": 4.97, "PBE0-D3(BJ)": 4.84, "r²SCAN-D4": 5.18, "B2GP-PLYP-D3(BJ)": 5.33, "CCSD(T)": 5.17}, {"member": "e⁻ + NbO2Br → NbOBr⁻ + O (X = Br)", "note": "CCSD(T) is unsure, since its triples move it by 0.68 eV for this value.", "ωB97M-V": 4.89, "PBE0-D3(BJ)": 4.77, "r²SCAN-D4": 5.12, "B2GP-PLYP-D3(BJ)": 5.27, "CCSD(T)": 5.09}, {"member": "e⁻ + NbO2(OH) → NbO(OH)⁻ + O (X = OH, hydroxo)", "note": "CCSD(T) is unsure, since its triples move it by 0.62 eV for this value. The doublet of NbO(OH)⁻ lies too close to its quartet to be sure of its spin.", "ωB97M-V": 5.62, "PBE0-D3(BJ)": 5.48, "r²SCAN-D4": 5.79, "B2GP-PLYP-D3(BJ)": 5.94, "CCSD(T)": 5.77}], "agreement": {"margin": 0.05, "all methods": {"on_each_member's_sign": {"agree": 4, "disagree": 0}, "on_each_pair's_order": {"agree": 6, "disagree": 0}}, "PBE0-D3(BJ) against ωB97M-V": {"on_each_member's_sign": {"agree": 4, "disagree": 0}, "on_each_pair's_order": {"agree": 6, "disagree": 0}, "mean_difference": -0.133, "mean_absolute_difference_as_percent_of_the_mean_size": 2.6, "mean_absolute_difference_in_changes_between_members_as_percent_of_their_mean_size": 2.8}, "r²SCAN-D4 against ωB97M-V": {"on_each_member's_sign": {"agree": 4, "disagree": 0}, "on_each_pair's_order": {"agree": 6, "disagree": 0}, "mean_difference": 0.2, "mean_absolute_difference_as_percent_of_the_mean_size": 3.9, "mean_absolute_difference_in_changes_between_members_as_percent_of_their_mean_size": 8.0}, "B2GP-PLYP-D3(BJ) against ωB97M-V": {"on_each_member's_sign": {"agree": 4, "disagree": 0}, "on_each_pair's_order": {"agree": 6, "disagree": 0}, "mean_difference": 0.348, "mean_absolute_difference_as_percent_of_the_mean_size": 6.7, "mean_absolute_difference_in_changes_between_members_as_percent_of_their_mean_size": 8.4}, "CCSD(T) against ωB97M-V": {"on_each_member's_sign": {"agree": 4, "disagree": 0}, "on_each_pair's_order": {"agree": 6, "disagree": 0}, "mean_difference": 0.18, "mean_absolute_difference_as_percent_of_the_mean_size": 3.5, "mean_absolute_difference_in_changes_between_members_as_percent_of_their_mean_size": 7.2}}}]}